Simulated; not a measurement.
{"formula": "ScHfCu4", "space_group": "P4/mmm", "property": "magnetic moments under pressure", "method": {"name": "r²SCAN, from cells of slightly less and more volume with the shape and atoms relaxed, at 0 K", "program": "dft", "known_error": "In our tests of r²SCAN on three strongly magnetic metals, the net moment's fall with pressure was within 12% of the measured one in two of them, but three times too small in YFe₂, and in 29 crystals whose d ln m/d ln V was 1 or more, another meta-GGA found no magnetic order in half, and typically differed by a factor of two in the rest."}, "notes": ["The values leave out spin–orbit coupling."], "caution": "The crystal's structure or ground state is in some doubt; see the notes after the results.", "structure": {"cell": {"a": 3.271, "c": 8.319}, "sites": [["Sc", "1a", 0, 0, 0], ["Hf", "1d", 0.5, 0.5, 0.5], ["Cu", "2g", 0, 0, 0.3244], ["Cu", "2h", 0.5, 0.5, 0.1752]], "relaxed_in": "r²SCAN", "starting_structure": "a calculated one from the Open Quantum Materials Database"}, "values": {"log_moment_slope_with_log_volume": -0.26, "hydrostatic_bulk_modulus_GPa": 129}, "ground_state": {"method": "r²SCAN", "program": "dft", "energy_above_hull_meV_per_atom": 17, "magnetic_order": "ferromagnetic", "kind_of_order_is_decided_in_this_method": false}, "notes_on_the_results": {"notes": ["With 2% less and more volume (steps of 0.02 in ln V), and the shape and atoms relaxed, in the same magnetic order, the pressure changes by +2.69 and −2.46 GPa, which is a bulk modulus of 129 GPa. Each 1% of volume changes a by 0.36% and c by 0.28%.", "The integral of the spin density's size, which is 0.05 μB per atom, changes by +0.43% when squeezed and by −0.62% when stretched, so d ln m/d ln V is −0.26. The net moment changes by +0.003 and −0.003 μB per formula unit.", "The remaining notes are on the crystal's structure and ground state.", "The magnetic order is undecided, since a rougher run with opposed spins, which are slight within the atomic spheres, ended near or below parallel spins and wasn't followed up. DFT often gives a metal weak moments that the real one lacks, so this one's may not be real."]}, "run_times": {"this_property": ["r²SCAN relaxation in a fixed cell, 5 runs (6 atoms, 968 k-points, spin-polarised): from 9 s (1 step) to 21 s (3 steps) on 16 vCPUs (AMD EPYC), summing to 72 s."]}}